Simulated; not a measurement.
{"subject": "A step of wet etching: the Si–O bond of SiF₃–OSi(OH)F₂, attacked in water by water, with 3 further water molecules", "context": "The cluster is a free molecule that stands for one site of SiO₂, with no lattice to hold it. The etchant is met in rinses and every aqueous bath. Clusters and etchants are crossed systematically, so this needn't be a workable etch, and one step's rate isn't a film's etch rate.", "cluster_smiles": "O[Si](F)(F)[O:2][Si:1](F)(F)F", "etchant_smiles": "[OH2:3]", "numbered_atoms": "1 is the centre, 2 leaves it, and 3 or an atom like it attacks. Protons on N, O, S and halogens are free to move, so the names are of the starting forms.", "total_charge": 0, "method": {"search": "A learned potential (OrbMol-v2), with a correction for the solvent that we fitted to DFT, searched at random for the complexes, intermediates and saddles, with protons passing directly or by way of the other molecules. It kept only paths on which the named etchant breaks the named bond, though a water may bind the centre too, and which leave the cluster's other bonds whole. So an attack by another of the molecules, on another bond or on a capping group may be faster. Most of that search ran on a quicker network that we taught to copy the potential, which then refined the lowest. All structures are closed shells, so no path by way of radicals, or of the solid's own electrons and holes, was searched.", "structures_and_vibrations": "B3LYP-D4 in PySCF, in a C-PCM continuum of water with SMD's radii (but at least 2 Å for metals), then converged the lowest candidates, followed each saddle downhill to both its ends by relaxations in short steps, and gave the vibrations, by differences of its forces. Its basis is def2-SVP on H to F, and def2-TZVP on heavier atoms without the main groups' f functions, with diffuse functions on N, chalcogens and halogens. Every structure, vibration and energy here is from DFT or beyond. ", "energies": "Final energies are single points by PySCF, in the def2-TZVPD basis with density fitting, in SMD's continuum of water at 25 °C, with SMD18's radii for Br and I and at least 2 Å for each metal. Elements past Kr have def2's scalar-relativistic core potentials, and there is no other relativity, no spin–orbit coupling and no counterpoise correction. The second continuum is C-PCM, with 1.2 times the van der Waals radii (1.32 Å for H, and at least 2.4 Å for metals) and no surface tensions. The values in a vacuum are on the same structures. There most ions with two or more negative charges don't bind their last electrons, which only the basis holds in. CCSD(T) is a composite estimate of its basis limit in a vacuum, with ωB97M-V's solvation energy added: Hartree–Fock in quadruple zeta, MP2's correlation extrapolated from triple and quadruple zeta (both by PySCF), and Psi4's DLPNO-CCSD(T) less its local MP2 in triple zeta, with its normal cut-offs, but for a tight one on pairs and looser ones on triples. The bases are jun-cc-pV(n+d)Z for H, B to F and Al to Cl, cc-pwCVnZ for the d block, and aug-cc-pwCVnZ less its highest diffuse shell for the heavier p block, with core potentials from Cu on. The d block's outer cores and the heavier p block's d shells are correlated, and other cores are frozen. On 14 small reactions of ours, the local approximation was 0.014 eV (0.6% of their mean size) from canonical CCSD(T) on average, and at most 0.04 eV (3%), and bound every complex a little too weakly.", "charges_and_bond_orders": "Charges, Wiberg's bond orders (both in intrinsic atomic orbitals) and frontier levels are ωB97M-V's in SMD. Atoms are numbered by their lines in that point's own structure, and angles are in degrees.", "free_energies": "A free energy adds to each method's energy the zero-point and thermal terms of a rigid rotor and harmonic oscillator, with Grimme's free-rotor entropy for soft modes, at 1 mol/L. Each state is the lowest arrangement that was found for it, with no symmetry number or entropy of conformers, so values are for one bond. Changes of conformer and of hydrogen bonds, the moves of protons away from an intermediate's centre or within the reactants' and products' complexes, and a metal's uptake of water are all taken to be fast.", "barriers_and_rates": "The barrier is the largest rise in free energy along the path, from the separate reactants, their complex, or any intermediate that is reached before that rise's top. B3LYP-D4, with estimated thermal terms, judges which minima off the path are so reached. But where such a minimum seemed deep enough to raise the barrier, and its way in lay within about 30 kJ/mol of that top, ωB97M-V at 25 °C settles it for all methods. Every method's barrier is along the path that is lowest by ωB97M-V, which needn't be its own lowest. Rates are Eyring's, with no tunnelling or recrossing. The continuum is that of pure water at 25 °C at every temperature, which is a rough stand-in for a hot or concentrated bath, and its own entropy is counted in the energy. Bringing molecules together costs a gas's entropy here, so a barrier from the separate reactants probably grows too fast with temperature, by roughly 15 kJ/mol in 100 K, and these rates give no reliable activation energy."}, "known_errors": "These calculations missed their check against measurements, in every method. On 31 measured rates of molecules in water, ωB97M-V's barriers are 13 kJ/mol (17%) off on average, which is over a hundredfold in rate. It orders 49 of 53 clearly different pairs of molecules' rates rightly, but its differences are about as far off as the measured ones are large. Against 19 etch rates of Si, Ge and their compounds, each taken as one site's barrier, it's 27 kJ/mol (30%) off, and orders only 16 of 21 clear pairs rightly, so it doesn't predict selectivities. Its 22 activation energies are 30 kJ/mol (51%) too low on average. No molecule tested an oxidation, fluoride's attack on Si, or any bond of Si or Ge but Si–O, and nothing tested HfO₂, ZrO₂, a low-k film or any III–V compound but AlN. For Si–O bonds, ωB97M-V's barriers are 13 kJ/mol (19%) too high on average for four methylsiloxanes with H₃O⁺ and OH⁻, but 30 (30%) too low against six etch rates of silica. In our own tests, three new searches in place of the one, with an earlier and less thorough way of following them up, moved 102 barriers by 4 kJ/mol (6%) on average, 13 of them by over 10, and by at most 26. Converging and vibrating the structures again in a triple-zeta basis on every atom moved 21 smaller cases' barriers by 1.2 kJ/mol (1.4%) on average, and by at most 4. The forces leave out the grid's response. Adding it, on a finer grid, moved 34 structures' free energies by 0.3 kJ/mol on average (0.4% of a typical barrier), and by at most 3.", "separate_reactants": {"about": "The zero of every level is the cluster alone at 1 mol/L, and the etchant together with its waters at 13.8 mol/L, which is pure water's 55.3 shared among such clusters, each in the continuum.", "cluster": {"centre": "Si6", "centre's_charge": 2.18, "centre's_neighbours": [{"atoms": "Si6–O5", "group": "O(Si), which leaves", "length_ang": 1.583, "bond_order": 0.75, "charge": -1.03, "hydrogen_bonds_accepted": 0}, {"atoms": "Si6–F7", "group": "F", "length_ang": 1.579, "bond_order": 0.67, "charge": -0.56, "hydrogen_bonds_accepted": 0, "angle_from_the_leaving_atom": 111}, {"atoms": "Si6–F8", "group": "F", "length_ang": 1.579, "bond_order": 0.67, "charge": -0.56, "hydrogen_bonds_accepted": 0, "angle_from_the_leaving_atom": 111}, {"atoms": "Si6–F9", "group": "F", "length_ang": 1.579, "bond_order": 0.67, "charge": -0.56, "hydrogen_bonds_accepted": 0, "angle_from_the_leaving_atom": 111}], "highest_filled_eV": -12.873, "lowest_empty_eV": 0.439, "imaginary_modes_counted_as_real_per_cm": ["33i", "20i"]}, "etchant_with_its_waters": {"molecules": "4 H₂O", "highest_filled_eV": -11.552}}, "mechanism": "associative: the centre takes a new group, and the bond breaks afterwards", "lowest_path_found": [{"point": "the reactants' complex", "molecules": "Si₂HO₂F₅ + 4 H₂O", "free_energy_at_25_C_kJ_per_mol": {"ωB97M-V": 12.6, "PBE0-D3(BJ)": 11.9, "r²SCAN-D4": 5.5, "LC-ωPBE-D3(BJ)": 15.2, "ωB97M-V in C-PCM": 14.6}, "energy_without_thermal_terms_by_ωB97M-V_kJ_per_mol": -39.2, "centre": "Si6", "centre's_charge": 2.14, "centre's_neighbours": [{"atoms": "Si6–O5", "group": "O(Si), which leaves", "length_ang": 1.589, "bond_order": 0.75, "charge": -1.02, "hydrogen_bonds_accepted": 0}, {"atoms": "Si6–F7", "group": "F", "length_ang": 1.581, "bond_order": 0.67, "charge": -0.56, "hydrogen_bonds_accepted": 0, "angle_from_the_leaving_atom": 114}, {"atoms": "Si6–F8", "group": "F", "length_ang": 1.582, "bond_order": 0.67, "charge": -0.56, "hydrogen_bonds_accepted": 0, "angle_from_the_leaving_atom": 115}, {"atoms": "Si6–F9", "group": "F", "length_ang": 1.593, "bond_order": 0.65, "charge": -0.57, "hydrogen_bonds_accepted": 0, "angle_from_the_leaving_atom": 107}]}, {"point": "held point 1", "what": "No lower saddle was found for this part, in which Si6–O11 forms. In its place this is the structure relaxed with Si6–O11 held apart, from which DFT falls to the bonded side when it's let go.", "force_left_on_that_bond_eV_per_ang": 0.04, "free_energy_at_25_C_kJ_per_mol": {"ωB97M-V": 12.2, "PBE0-D3(BJ)": 7.8, "r²SCAN-D4": 4.4, "LC-ωPBE-D3(BJ)": 11.1, "ωB97M-V in C-PCM": 14.3}, "energy_without_thermal_terms_by_ωB97M-V_kJ_per_mol": -36.7, "note": "By ωB97M-V, with the thermal terms, it lies under a neighbouring minimum, and so is no barrier from that side.", "centre": "Si6", "centre's_charge": 2.16, "centre's_neighbours": [{"atoms": "Si6–O5", "group": "O(Si), which leaves", "length_ang": 1.582, "bond_order": 0.76, "charge": -1.02, "hydrogen_bonds_accepted": 0}, {"atoms": "Si6–F7", "group": "F", "length_ang": 1.579, "bond_order": 0.67, "charge": -0.56, "hydrogen_bonds_accepted": 0, "angle_from_the_leaving_atom": 112}, {"atoms": "Si6–F8", "group": "F", "length_ang": 1.583, "bond_order": 0.67, "charge": -0.56, "hydrogen_bonds_accepted": 0, "angle_from_the_leaving_atom": 111}, {"atoms": "Si6–F9", "group": "F", "length_ang": 1.579, "bond_order": 0.67, "charge": -0.56, "hydrogen_bonds_accepted": 0, "angle_from_the_leaving_atom": 112}, {"atoms": "Si6–O11", "group": "OH₂", "length_ang": 3.369, "bond_order": 0, "charge": -0.77, "hydrogen_bonds_accepted": 1, "angle_from_the_leaving_atom": 77}]}, {"point": "intermediate 1", "what": "an adduct", "molecules": "Si₂H₃O₃F₅ + 3 H₂O", "free_energy_at_25_C_kJ_per_mol": {"ωB97M-V": -6.9, "PBE0-D3(BJ)": -9.1, "r²SCAN-D4": -12.3, "LC-ωPBE-D3(BJ)": -9.7, "ωB97M-V in C-PCM": 3.2}, "energy_without_thermal_terms_by_ωB97M-V_kJ_per_mol": -66.0, "centre": "Si6", "centre's_charge": 2.06, "centre's_neighbours": [{"atoms": "Si6–O5", "group": "O(Si), which leaves", "length_ang": 1.636, "bond_order": 0.66, "charge": -1.03, "hydrogen_bonds_accepted": 0}, {"atoms": "Si6–F7", "group": "F", "length_ang": 1.663, "bond_order": 0.56, "charge": -0.63, "hydrogen_bonds_accepted": 0, "angle_from_the_leaving_atom": 95}, {"atoms": "Si6–F8", "group": "F", "length_ang": 1.625, "bond_order": 0.61, "charge": -0.59, "hydrogen_bonds_accepted": 0, "angle_from_the_leaving_atom": 117}, {"atoms": "Si6–F9", "group": "F", "length_ang": 1.625, "bond_order": 0.61, "charge": -0.59, "hydrogen_bonds_accepted": 0, "angle_from_the_leaving_atom": 117}, {"atoms": "Si6–O11", "group": "OH₂", "length_ang": 1.845, "bond_order": 0.44, "charge": -0.72, "hydrogen_bonds_accepted": 0, "angle_from_the_leaving_atom": 93}]}, {"point": "saddle 1", "what": "Between the two ends of its descents, H21 moves from O11 to O13.", "unstable_mode_per_cm": "511i", "that_mode_mostly_changes": ["O13–H21", "O11–H21"], "free_energy_at_25_C_kJ_per_mol": {"ωB97M-V": -2.9, "PBE0-D3(BJ)": -6.2, "r²SCAN-D4": -13.8, "LC-ωPBE-D3(BJ)": -6.5, "ωB97M-V in C-PCM": 12.2}, "energy_without_thermal_terms_by_ωB97M-V_kJ_per_mol": -59.0, "centre": "Si6", "centre's_charge": 2.04, "centre's_neighbours": [{"atoms": "Si6–O5", "group": "O(Si), which leaves", "length_ang": 1.664, "bond_order": 0.65, "charge": -1.03, "hydrogen_bonds_accepted": 0}, {"atoms": "Si6–F7", "group": "F", "length_ang": 1.632, "bond_order": 0.61, "charge": -0.59, "hydrogen_bonds_accepted": 0, "angle_from_the_leaving_atom": 119}, {"atoms": "Si6–F8", "group": "F", "length_ang": 1.679, "bond_order": 0.52, "charge": -0.64, "hydrogen_bonds_accepted": 0, "angle_from_the_leaving_atom": 92}, {"atoms": "Si6–F9", "group": "F", "length_ang": 1.693, "bond_order": 0.52, "charge": -0.64, "hydrogen_bonds_accepted": 0, "angle_from_the_leaving_atom": 93}, {"atoms": "Si6–O11", "group": "OH", "length_ang": 1.708, "bond_order": 0.6, "charge": -0.78, "hydrogen_bonds_accepted": 1, "angle_from_the_leaving_atom": 118}], "other_changing_bonds": [{"atoms": "O11–H21", "length_ang": 1.21, "bond_order": 0.41}, {"atoms": "O13–H21", "length_ang": 1.209, "bond_order": 0.42}]}, {"point": "intermediate 2", "what": "an adduct", "molecules": "Si₂H₂O₃F₅⁻ + H₃O⁺ + 2 H₂O", "free_energy_at_25_C_kJ_per_mol": {"ωB97M-V": -8.8, "PBE0-D3(BJ)": -10.5, "r²SCAN-D4": -16.1, "LC-ωPBE-D3(BJ)": -11.2, "ωB97M-V in C-PCM": 7.5}, "energy_without_thermal_terms_by_ωB97M-V_kJ_per_mol": -73.7, "centre": "Si6", "centre's_charge": 2.02, "centre's_neighbours": [{"atoms": "Si6–O5", "group": "O(Si), which leaves", "length_ang": 1.668, "bond_order": 0.64, "charge": -1.03, "hydrogen_bonds_accepted": 0}, {"atoms": "Si6–F7", "group": "F", "length_ang": 1.688, "bond_order": 0.52, "charge": -0.65, "hydrogen_bonds_accepted": 0, "angle_from_the_leaving_atom": 91}, {"atoms": "Si6–F8", "group": "F", "length_ang": 1.717, "bond_order": 0.48, "charge": -0.62, "hydrogen_bonds_accepted": 1, "angle_from_the_leaving_atom": 91}, {"atoms": "Si6–F9", "group": "F", "length_ang": 1.633, "bond_order": 0.6, "charge": -0.6, "hydrogen_bonds_accepted": 0, "angle_from_the_leaving_atom": 118}, {"atoms": "Si6–O11", "group": "OH", "length_ang": 1.682, "bond_order": 0.67, "charge": -0.86, "hydrogen_bonds_accepted": 1, "angle_from_the_leaving_atom": 121}]}, {"point": "saddle 2", "what": "Between the two ends of its descents, Si6–O5 breaks and H17 moves from O12 to O5.", "unstable_mode_per_cm": "86i", "that_mode_mostly_changes": ["O12–H17", "O5–Si6", "O5–H17"], "free_energy_at_25_C_kJ_per_mol": {"ωB97M-V": 17.5, "PBE0-D3(BJ)": 17.1, "r²SCAN-D4": 9.6, "LC-ωPBE-D3(BJ)": 18.2, "ωB97M-V in C-PCM": 24.3}, "energy_without_thermal_terms_by_ωB97M-V_kJ_per_mol": -38.2, "centre": "Si6", "centre's_charge": 2.04, "centre's_neighbours": [{"atoms": "Si6–O5", "group": "OH(Si), which leaves", "length_ang": 2.055, "bond_order": 0.3, "charge": -0.9, "hydrogen_bonds_accepted": 0}, {"atoms": "Si6–F7", "group": "F", "length_ang": 1.613, "bond_order": 0.62, "charge": -0.59, "hydrogen_bonds_accepted": 0, "angle_from_the_leaving_atom": 82}, {"atoms": "Si6–F8", "group": "F", "length_ang": 1.644, "bond_order": 0.57, "charge": -0.62, "hydrogen_bonds_accepted": 0, "angle_from_the_leaving_atom": 174}, {"atoms": "Si6–F9", "group": "F", "length_ang": 1.617, "bond_order": 0.6, "charge": -0.58, "hydrogen_bonds_accepted": 0, "angle_from_the_leaving_atom": 83}, {"atoms": "Si6–O11", "group": "OH", "length_ang": 1.615, "bond_order": 0.8, "charge": -0.93, "hydrogen_bonds_accepted": 0, "angle_from_the_leaving_atom": 89}], "other_changing_bonds": [{"atoms": "O5–H17", "length_ang": 1.091, "bond_order": 0.54}, {"atoms": "O12–H17", "length_ang": 1.365, "bond_order": 0.28}]}, {"point": "the products' complex", "molecules": "SiH₂O₂F₂ + SiHOF₃ + 3 H₂O", "free_energy_at_25_C_kJ_per_mol": {"ωB97M-V": -0.1, "PBE0-D3(BJ)": -3.8, "r²SCAN-D4": -6.9, "LC-ωPBE-D3(BJ)": 0.1, "ωB97M-V in C-PCM": 5.4}, "energy_without_thermal_terms_by_ωB97M-V_kJ_per_mol": -48.5, "centre": "Si6", "centre's_charge": 2.12, "centre's_neighbours": [{"atoms": "Si6–O5", "group": "OH(Si), which leaves", "length_ang": 3.3, "bond_order": 0, "charge": -0.93, "hydrogen_bonds_accepted": 0}, {"atoms": "Si6–F7", "group": "F", "length_ang": 1.588, "bond_order": 0.65, "charge": -0.57, "hydrogen_bonds_accepted": 0}, {"atoms": "Si6–F8", "group": "F", "length_ang": 1.593, "bond_order": 0.65, "charge": -0.58, "hydrogen_bonds_accepted": 0}, {"atoms": "Si6–F9", "group": "F", "length_ang": 1.588, "bond_order": 0.65, "charge": -0.57, "hydrogen_bonds_accepted": 0}, {"atoms": "Si6–O11", "group": "OH", "length_ang": 1.582, "bond_order": 0.86, "charge": -0.93, "hydrogen_bonds_accepted": 0}]}], "barrier": {"at_25_C_kJ_per_mol": {"ωB97M-V": 26.3, "PBE0-D3(BJ)": 27.6, "r²SCAN-D4": 25.7, "LC-ωPBE-D3(BJ)": 29.4, "ωB97M-V in C-PCM": 24.3}, "range_over_the_methods_kJ_per_mol": 5.1, "that_range_as_percent_of_ωB97M-V's_barrier": 19, "by_ωB97M-V_it_runs": "from intermediate 2 to saddle 2", "its_parts_by_ωB97M-V_kJ_per_mol": {"energy_in_a_vacuum": 20.8, "the_continuum": 14.8, "zero_point_energy": -8.2, "thermal_enthalpy": 0.0, "minus_T_times_entropy": -1.0}, "the_same_rise_by_the_structures'_B3LYP-D4_kJ_per_mol": 33.2}, "rates": [{"celsius": 25, "barrier_by_ωB97M-V_kJ_per_mol": 26.3, "log10_of_the_rate_per_second_in_pure_water": {"ωB97M-V": 8.2, "PBE0-D3(BJ)": 8.0, "r²SCAN-D4": 8.3, "LC-ωPBE-D3(BJ)": 7.6, "ωB97M-V in C-PCM": 8.5}}, {"celsius": 80, "barrier_by_ωB97M-V_kJ_per_mol": 27.9, "log10_of_the_rate_per_second_in_pure_water": {"ωB97M-V": 8.7, "PBE0-D3(BJ)": 8.8, "r²SCAN-D4": 9.1, "LC-ωPBE-D3(BJ)": 8.6, "ωB97M-V in C-PCM": 7.7}}, {"celsius": 160, "barrier_by_ωB97M-V_kJ_per_mol": 43.1, "log10_of_the_rate_per_second_in_pure_water": {"ωB97M-V": 7.8, "PBE0-D3(BJ)": 7.8, "r²SCAN-D4": 8.7, "LC-ωPBE-D3(BJ)": 7.7, "ωB97M-V in C-PCM": 6.9}}], "another_path": {"mechanism": "associative: the centre takes a new group, and the bond breaks afterwards", "points": ["the reactants' complex", "held point 1", "intermediate 1", {"point": "saddle 3", "what": "Between the two ends of its descents, H21 moves from O13 to O5 and H22 moves from O12 to O13.", "unstable_mode_per_cm": "388i", "that_mode_mostly_changes": ["O13–H21", "O5–H21"], "free_energy_at_25_C_kJ_per_mol": {"ωB97M-V": 19.4, "PBE0-D3(BJ)": 21.0, "r²SCAN-D4": 11.7, "LC-ωPBE-D3(BJ)": 17.4, "ωB97M-V in C-PCM": 31.6}, "energy_without_thermal_terms_by_ωB97M-V_kJ_per_mol": -16.4, "centre": "Si6", "centre's_charge": 2.02, "centre's_neighbours": [{"atoms": "Si6–O5", "group": "OH(Si), which leaves", "length_ang": 1.886, "bond_order": 0.4, "charge": -0.93, "hydrogen_bonds_accepted": 0}, {"atoms": "Si6–F7", "group": "F", "length_ang": 1.637, "bond_order": 0.58, "charge": -0.58, "hydrogen_bonds_accepted": 0, "angle_from_the_leaving_atom": 86}, {"atoms": "Si6–F8", "group": "F", "length_ang": 1.668, "bond_order": 0.56, "charge": -0.63, "hydrogen_bonds_accepted": 0, "angle_from_the_leaving_atom": 176}, {"atoms": "Si6–F9", "group": "F", "length_ang": 1.624, "bond_order": 0.6, "charge": -0.59, "hydrogen_bonds_accepted": 0, "angle_from_the_leaving_atom": 87}, {"atoms": "Si6–O12", "group": "OH", "length_ang": 1.63, "bond_order": 0.78, "charge": -0.93, "hydrogen_bonds_accepted": 0, "angle_from_the_leaving_atom": 87}], "other_changing_bonds": [{"atoms": "O5–H21", "length_ang": 1.203, "bond_order": 0.41}, {"atoms": "O13–H21", "length_ang": 1.21, "bond_order": 0.41}]}, {"point": "intermediate 3", "what": "an adduct", "molecules": "Si₂H₃O₃F₅ + 3 H₂O", "free_energy_at_25_C_kJ_per_mol": {"ωB97M-V": 19.0, "PBE0-D3(BJ)": 19.9, "r²SCAN-D4": 12.1, "LC-ωPBE-D3(BJ)": 18.3, "ωB97M-V in C-PCM": 26.6}, "energy_without_thermal_terms_by_ωB97M-V_kJ_per_mol": -28.1, "centre": "Si6", "centre's_charge": 2.04, "centre's_neighbours": [{"atoms": "Si6–O5", "group": "OH(Si), which leaves", "length_ang": 1.98, "bond_order": 0.34, "charge": -0.88, "hydrogen_bonds_accepted": 0}, {"atoms": "Si6–F7", "group": "F", "length_ang": 1.62, "bond_order": 0.6, "charge": -0.58, "hydrogen_bonds_accepted": 0, "angle_from_the_leaving_atom": 83}, {"atoms": "Si6–F8", "group": "F", "length_ang": 1.614, "bond_order": 0.62, "charge": -0.59, "hydrogen_bonds_accepted": 0, "angle_from_the_leaving_atom": 84}, {"atoms": "Si6–F9", "group": "F", "length_ang": 1.651, "bond_order": 0.57, "charge": -0.62, "hydrogen_bonds_accepted": 0, "angle_from_the_leaving_atom": 175}, {"atoms": "Si6–O11", "group": "OH", "length_ang": 1.629, "bond_order": 0.76, "charge": -0.91, "hydrogen_bonds_accepted": 1, "angle_from_the_leaving_atom": 86}], "imaginary_modes_counted_as_real_per_cm": ["48i"]}, {"point": "saddle 4", "what": "Between the two ends of its descents, Si6–O5 breaks.", "unstable_mode_per_cm": "116i", "that_mode_mostly_changes": ["O5–Si6"], "free_energy_at_25_C_kJ_per_mol": {"ωB97M-V": 19.5, "PBE0-D3(BJ)": 21.4, "r²SCAN-D4": 14.3, "LC-ωPBE-D3(BJ)": 20.6, "ωB97M-V in C-PCM": 25.7}, "energy_without_thermal_terms_by_ωB97M-V_kJ_per_mol": -27.1, "centre": "Si6", "centre's_charge": 2.06, "centre's_neighbours": [{"atoms": "Si6–O5", "group": "OH(Si), which leaves", "length_ang": 2.15, "bond_order": 0.25, "charge": -0.88, "hydrogen_bonds_accepted": 0}, {"atoms": "Si6–F7", "group": "F", "length_ang": 1.608, "bond_order": 0.62, "charge": -0.57, "hydrogen_bonds_accepted": 0, "angle_from_the_leaving_atom": 81}, {"atoms": "Si6–F8", "group": "F", "length_ang": 1.603, "bond_order": 0.63, "charge": -0.58, "hydrogen_bonds_accepted": 0, "angle_from_the_leaving_atom": 81}, {"atoms": "Si6–F9", "group": "F", "length_ang": 1.634, "bond_order": 0.59, "charge": -0.61, "hydrogen_bonds_accepted": 0, "angle_from_the_leaving_atom": 175}, {"atoms": "Si6–O11", "group": "OH", "length_ang": 1.617, "bond_order": 0.78, "charge": -0.91, "hydrogen_bonds_accepted": 1, "angle_from_the_leaving_atom": 84}]}, "the products' complex"], "barrier_at_25_C_kJ_per_mol": {"ωB97M-V": 28.3, "PBE0-D3(BJ)": 31.9, "r²SCAN-D4": 30.5, "LC-ωPBE-D3(BJ)": 31.8, "ωB97M-V in C-PCM": 31.6}}, "other_minima": [{"point": "intermediate 4", "what": "an adduct", "molecules": "Si₂H₅O₄F₅ + 2 H₂O", "free_energy_at_25_C_kJ_per_mol": {"ωB97M-V": -7.9, "PBE0-D3(BJ)": -0.1, "r²SCAN-D4": -8.4, "LC-ωPBE-D3(BJ)": -8.4, "ωB97M-V in C-PCM": 3.1}, "energy_without_thermal_terms_by_ωB97M-V_kJ_per_mol": -78.5, "centre": "Si6", "centre's_charge": 1.98, "centre's_neighbours": [{"atoms": "Si6–O5", "group": "O(Si), which leaves", "length_ang": 1.704, "bond_order": 0.56, "charge": -1.04, "hydrogen_bonds_accepted": 0}, {"atoms": "Si6–F7", "group": "F", "length_ang": 1.677, "bond_order": 0.53, "charge": -0.63, "hydrogen_bonds_accepted": 0, "angle_from_the_leaving_atom": 168}, {"atoms": "Si6–F8", "group": "F", "length_ang": 1.667, "bond_order": 0.55, "charge": -0.63, "hydrogen_bonds_accepted": 0, "angle_from_the_leaving_atom": 95}, {"atoms": "Si6–F9", "group": "F", "length_ang": 1.666, "bond_order": 0.55, "charge": -0.63, "hydrogen_bonds_accepted": 0, "angle_from_the_leaving_atom": 95}, {"atoms": "Si6–O11", "group": "OH₂", "length_ang": 1.913, "bond_order": 0.39, "charge": -0.69, "hydrogen_bonds_accepted": 0, "angle_from_the_leaving_atom": 87}, {"atoms": "Si6–O12", "group": "OH₂", "length_ang": 1.895, "bond_order": 0.39, "charge": -0.69, "hydrogen_bonds_accepted": 0, "angle_from_the_leaving_atom": 86}]}], "ways_into_side_wells": [{"from": "intermediate 1", "to": "intermediate 4", "point": "saddle 5", "what": "Between the two ends of its descents, Si6–O12 forms.", "unstable_mode_per_cm": "60i", "that_mode_mostly_changes": ["Si6–O12"], "free_energy_at_25_C_kJ_per_mol": {"ωB97M-V": 10.5, "PBE0-D3(BJ)": 13.1, "r²SCAN-D4": 5.4, "LC-ωPBE-D3(BJ)": 10.0, "ωB97M-V in C-PCM": 16.0}, "energy_without_thermal_terms_by_ωB97M-V_kJ_per_mol": -49.3, "centre": "Si6", "centre's_charge": 2.04, "centre's_neighbours": [{"atoms": "Si6–O5", "group": "O(Si), which leaves", "length_ang": 1.655, "bond_order": 0.64, "charge": -1.03, "hydrogen_bonds_accepted": 0}, {"atoms": "Si6–F7", "group": "F", "length_ang": 1.638, "bond_order": 0.59, "charge": -0.6, "hydrogen_bonds_accepted": 0, "angle_from_the_leaving_atom": 144}, {"atoms": "Si6–F8", "group": "F", "length_ang": 1.661, "bond_order": 0.56, "charge": -0.62, "hydrogen_bonds_accepted": 0, "angle_from_the_leaving_atom": 93}, {"atoms": "Si6–F9", "group": "F", "length_ang": 1.62, "bond_order": 0.6, "charge": -0.6, "hydrogen_bonds_accepted": 0, "angle_from_the_leaving_atom": 109}, {"atoms": "Si6–O11", "group": "OH₂", "length_ang": 1.833, "bond_order": 0.45, "charge": -0.71, "hydrogen_bonds_accepted": 0, "angle_from_the_leaving_atom": 86}, {"atoms": "Si6–O12", "group": "OH₂", "length_ang": 3.034, "bond_order": 0.05, "charge": -0.73, "hydrogen_bonds_accepted": 1, "angle_from_the_leaving_atom": 73}]}], "net_reaction": {"about": "That bond's reaction with the neutral reagent, between separate molecules in the continuum with no explicit water, each at 1 mol/L but for water, which is pure. Against eight measured equilibria, ωB97M-V's net reactions are 28 kJ/mol (109%) too favourable for the four in which HF replaces a borate's OH, and 6 (47%) off on average for the rest.", "smiles": "O + O[Si](F)(F)O[Si](F)(F)F >> O[Si](F)(F)F + O[Si](O)(F)F", "free_energy_at_25_C_kJ_per_mol": {"ωB97M-V": -11.0, "PBE0-D3(BJ)": -10.4, "r²SCAN-D4": -10.7, "LC-ωPBE-D3(BJ)": -9.6, "CCSD(T)": -7.4, "ωB97M-V in C-PCM": -10.4}, "energy_without_thermal_terms_by_ωB97M-V_kJ_per_mol": 7.2}, "other_saddles_or_held_points": {"about": "These are the structures' own B3LYP-D4 energies, with no thermal terms, above the reactants' complex. None is on the paths above.", "list": [{"between": ["intermediate 4", "intermediate 2"], "is_a_saddle": true, "energy_kJ_per_mol": 5.0, "changing_bonds_ang": ["Si–O 3.11", "O–H 1.05", "O–H 1.45"]}, {"between": ["an adduct", "an adduct"], "is_a_saddle": true, "energy_kJ_per_mol": 14.4, "changing_bonds_ang": ["O–Si 1.96", "O–H 1.15", "O–H 1.27"]}, {"between": ["the reactants' complex", "intermediate 2"], "is_a_saddle": true, "energy_kJ_per_mol": 15.6, "changing_bonds_ang": ["Si–O 2.32"]}, {"between": ["the products' complex", "intermediate 1"], "is_a_saddle": true, "energy_kJ_per_mol": 31.2, "changing_bonds_ang": ["O–Si 1.89", "O–H 1.22", "O–H 2.14", "O–H 1.20"]}]}, "starts_in_the_search": 9788, "series": ["SiF₃ bound to another Si through O, in which what changes is the group that leaves", "SiF₃–OSi(OH)F₂ with each etchant"], "structures_ang": {"the separate cluster": ["O -0.432 1.867 -1.147", "Si -0.924 0.371 -0.871", "F -2.399 0.310 -0.282", "F -0.963 -0.514 -2.192", "O 0.076 -0.316 0.177", "Si 1.107 -0.892 1.232", "F 1.940 -2.084 0.618", "F 0.362 -1.435 2.514", "F 2.125 0.220 1.701", "H -0.892 2.473 -1.750"], "the reactants' complex": ["O -1.254 0.842 1.117", "Si -1.350 1.277 -0.409", "F -2.317 2.532 -0.581", "F -1.972 0.133 -1.329", "O 0.068 1.721 -1.038", "Si 1.412 1.605 -1.877", "F 2.729 1.619 -1.003", "F 1.436 0.431 -2.936", "F 1.528 2.927 -2.758", "O -0.521 -2.715 -0.056", "O -1.918 -1.480 1.883", "O 1.374 0.336 2.094", "O 1.399 -0.777 -0.406", "H -1.579 -0.083 1.448", "H 0.168 -2.027 -0.241", "H -1.030 -2.791 -0.877", "H -2.866 -1.665 1.798", "H -1.470 -2.025 1.178", "H 1.933 1.124 2.185", "H 0.476 0.682 1.920", "H 1.528 -0.440 0.515", "H 2.227 -1.228 -0.630"], "held point 1": ["O 0.452 -0.222 1.886", "Si -0.942 0.516 1.686", "F -0.730 2.093 1.657", "F -1.933 0.266 2.909", "O -1.715 0.088 0.337", "Si -2.582 -0.462 -0.866", "F -2.323 -1.998 -1.129", "F -4.126 -0.306 -0.557", "F -2.300 0.333 -2.200", "O 1.044 -2.191 0.414", "O 0.587 -0.946 -1.903", "O 1.171 1.653 -1.363", "O 2.636 1.358 0.950", "H 0.690 -1.063 1.326", "H 0.414 -2.923 0.503", "H 0.886 -1.806 -0.495", "H 1.138 -1.205 -2.656", "H 2.764 2.149 1.495", "H 1.695 1.644 -0.524", "H 0.391 2.196 -1.174", "H 1.983 0.818 1.439", "H 0.800 0.009 -1.735"], "intermediate 1": ["O -0.979 -0.992 -1.932", "Si -1.524 -1.563 -0.542", "F -2.979 -2.154 -0.832", "F -0.658 -2.820 -0.055", "O -1.619 -0.533 0.665", "Si -1.299 0.423 1.953", "F -2.668 -0.006 2.794", "F -1.798 1.967 1.870", "F -0.350 -0.190 3.122", "O 1.415 0.114 -1.997", "O 0.269 1.051 1.210", "O 2.127 -0.713 0.540", "O 0.209 2.377 -1.002", "H -0.067 -0.581 -2.006", "H 0.652 1.688 -1.549", "H 2.011 -0.088 -2.735", "H 0.989 0.376 1.033", "H -0.684 2.464 -1.372", "H 1.907 -1.641 0.729", "H 3.009 -0.574 0.920", "H 0.190 1.618 0.364", "H 1.849 -0.223 -1.178"], "saddle 1": ["O -0.522 -1.897 -1.405", "Si -1.910 -1.746 -0.624", "F -3.127 -1.646 -1.663", "F -2.190 -3.128 0.134", "O -2.045 -0.499 0.366", "Si -1.237 0.256 1.610", "F -1.883 0.207 3.108", "F -2.040 1.700 1.317", "F -0.340 -1.134 1.972", "O 1.198 0.099 -1.764", "O 0.221 1.070 1.254", "O 2.458 -0.262 0.657", "O 0.400 2.412 -0.737", "H 0.095 -1.129 -1.577", "H 0.662 1.657 -1.341", "H 1.730 0.014 -2.570", "H 1.050 0.517 1.188", "H -0.459 2.745 -1.051", "H 2.576 -1.178 0.956", "H 3.293 0.188 0.865", "H 0.258 1.825 0.310", "H 1.810 -0.071 -1.007"], "intermediate 2": ["O 0.902 0.997 1.698", "Si -0.661 1.203 1.980", "F -0.982 0.990 3.536", "F -0.971 2.753 1.739", "O -1.676 0.263 1.177", "Si -2.130 -0.085 -0.389", "F -3.122 -1.343 0.140", "F -1.150 1.191 -0.990", "F -3.435 0.688 -0.996", "O 1.471 1.511 -1.694", "O -1.225 -1.149 -1.326", "O 1.940 -1.418 1.097", "O 1.348 -1.017 -1.428", "H 1.289 0.101 1.520", "H 1.639 -1.223 -0.484", "H 1.593 1.818 -2.607", "H -1.526 -2.070 -1.279", "H 0.330 -1.116 -1.433", "H 2.874 -1.545 1.331", "H 1.466 -2.171 1.489", "H 1.509 -0.006 -1.579", "H 0.516 1.626 -1.501"], "saddle 2": ["O 0.273 -1.339 -2.079", "Si 0.951 -1.682 -0.668", "F 0.077 -2.727 0.170", "F 2.326 -2.431 -0.942", "O 1.151 -0.384 0.291", "Si 2.178 1.358 -0.080", "F 2.525 1.227 1.490", "F 3.140 2.671 -0.302", "F 3.012 0.409 -1.088", "O -2.718 -0.227 0.819", "O 0.801 2.046 -0.569", "O -0.385 -0.035 2.173", "O -1.370 0.648 -1.400", "H -0.420 -0.623 -2.027", "H -1.957 0.358 -0.658", "H -3.068 -1.130 0.742", "H 0.492 -0.266 1.153", "H -1.931 1.138 -2.021", "H -1.295 -0.128 1.786", "H -0.309 -0.713 2.864", "H -0.009 1.521 -0.790", "H -3.464 0.310 1.134"], "the products' complex": ["O -2.097 -0.734 -1.178", "Si -0.887 -1.605 -1.779", "F -1.504 -3.057 -2.068", "F -0.457 -1.093 -3.236", "O 0.455 -1.687 -0.911", "Si 2.148 1.142 -1.051", "F 2.276 0.507 0.399", "F 3.170 2.365 -1.070", "F 2.751 0.110 -2.095", "O -0.360 0.719 2.537", "O 0.685 1.601 -1.440", "O 0.412 -1.804 1.685", "O -1.355 1.465 0.143", "H -1.901 0.101 -0.672", "H -1.050 1.256 1.066", "H -0.964 0.744 3.298", "H 0.420 -1.745 0.097", "H -1.940 2.236 0.205", "H 0.113 -0.935 2.043", "H -0.222 -2.454 2.025", "H -0.102 1.619 -0.804", "H 0.409 1.248 2.807"], "saddle 3": ["O 0.924 -0.044 -2.988", "Si 0.871 1.228 -2.031", "F 2.330 1.817 -1.745", "F 0.115 2.392 -2.822", "O 0.095 1.054 -0.611", "Si 0.695 0.234 0.978", "F 1.787 -0.525 0.023", "F 1.321 -0.502 2.338", "F 1.153 1.709 1.479", "O 1.110 -2.487 -2.062", "O -1.521 -1.733 3.359", "O -0.840 -0.275 1.186", "O -2.167 1.847 -0.349", "H 1.013 -0.987 -2.647", "H 1.514 -2.389 -1.184", "H 1.725 -3.049 -2.560", "H -0.944 -1.591 4.125", "H -2.409 -1.500 3.676", "H -2.188 2.782 -0.076", "H -1.040 -0.793 2.008", "H -1.025 1.479 -0.499", "H -2.518 1.332 0.401"], "intermediate 3": ["O -1.459 0.143 2.541", "Si -1.853 1.190 1.409", "F -3.378 1.047 0.957", "F -1.748 2.669 1.986", "O -0.978 1.052 0.029", "Si 0.987 1.098 -0.205", "F 0.963 1.712 1.294", "F 0.658 2.121 -1.409", "F 2.623 1.262 -0.361", "O -2.176 0.444 -2.061", "O 0.890 -0.511 -0.436", "O -0.250 -1.982 1.645", "O 3.092 -1.890 -1.004", "H -0.999 -0.720 2.276", "H -1.953 1.051 -2.788", "H -1.899 -0.436 -2.367", "H 1.738 -0.987 -0.670", "H 3.687 -1.445 -1.629", "H 0.458 -2.300 2.227", "H 0.211 -1.585 0.870", "H 2.871 -2.733 -1.432", "H -1.487 0.798 -0.872"], "saddle 4": ["O -1.505 0.161 2.566", "Si -1.908 1.188 1.414", "F -3.447 1.044 1.001", "F -1.793 2.674 1.981", "O -1.038 1.036 0.047", "Si 1.097 1.090 -0.198", "F 0.993 1.699 1.286", "F 0.697 2.102 -1.375", "F 2.715 1.258 -0.353", "O -2.180 0.393 -2.119", "O 0.932 -0.505 -0.411", "O -0.228 -1.946 1.695", "O 3.025 -1.965 -1.062", "H -1.019 -0.687 2.310", "H -2.001 1.045 -2.818", "H -1.824 -0.444 -2.459", "H 1.752 -1.024 -0.676", "H 3.741 -1.457 -1.476", "H 0.478 -2.249 2.287", "H 0.235 -1.555 0.920", "H 2.786 -2.636 -1.721", "H -1.508 0.777 -0.840"], "intermediate 4": ["O 1.501 1.486 1.780", "Si 2.180 0.498 0.700", "F 2.924 -0.695 1.476", "F 3.394 1.295 0.022", "O 1.181 -0.121 -0.353", "Si 0.383 -0.020 -1.855", "F -0.684 0.042 -3.148", "F 1.287 1.259 -2.423", "F 1.331 -1.177 -2.588", "O -1.044 -1.689 1.422", "O -0.802 1.244 -1.044", "O -0.742 -1.392 -1.188", "O -1.149 1.031 1.540", "H 0.513 1.438 1.842", "H -1.887 1.467 1.993", "H -0.254 -2.055 1.855", "H -1.629 1.411 -1.526", "H -1.014 1.186 -0.060", "H -0.845 -1.515 -0.195", "H -1.618 -1.475 -1.601", "H -1.253 0.058 1.677", "H -1.773 -2.278 1.674"], "saddle 5": ["O -0.338 2.536 0.417", "Si -0.741 1.824 -0.963", "F -2.088 2.518 -1.469", "F 0.330 2.170 -2.101", "O -0.951 0.249 -0.846", "Si -0.779 -1.276 -1.466", "F 0.251 -2.543 -1.598", "F -0.274 -0.714 -2.946", "F -2.227 -1.814 -1.955", "O -0.909 -0.469 2.334", "O -1.035 -1.858 0.252", "O 1.955 -0.419 -0.469", "O 1.324 0.960 1.762", "H 0.312 2.060 1.007", "H 1.726 0.439 1.020", "H -1.644 0.162 2.392", "H -1.000 -1.243 1.104", "H -0.744 -2.755 0.483", "H 2.451 -1.250 -0.401", "H 2.422 0.090 -1.150", "H 2.048 1.251 2.337", "H -0.090 0.082 2.255"]}, "run_times": ["search by a learned potential (OrbMol-v2) plus a model of solvation, 3 runs (12 to 22 atoms): 147 to 1,311 s each on 16 vCPUs (AMD EPYC).", "convergence of saddles, with the descents to their ends, by B3LYP-D4 in C-PCM water, in PySCF, 12 runs (22 atoms): 280 to 1,157 s each on 8 vCPUs (AMD EPYC).", "relaxation of the lowest candidates by B3LYP-D4 in C-PCM water, in PySCF, 8 runs (22 atoms): 171 to 938 s each on 8 vCPUs (AMD EPYC, Intel Xeon).", "vibrations by B3LYP-D4 in C-PCM water, in PySCF, 13 runs (22 atoms): 474 to 882 s each on 16 vCPUs (AMD EPYC, Intel Xeon).", "def2-TZVPD single points in PySCF, in four functionals in SMD water, and in ωB97M-V also in C-PCM and a vacuum, 19 runs (3 to 22 atoms): 18 to 1,567 s each on 4 vCPUs (AMD EPYC, Intel Xeon).", "search by a learned potential (OrbMol-v2) plus a model of solvation, 4 runs (3 to 10 atoms): 10 to 264 s each on 4 vCPUs (AMD EPYC).", "relaxation of the lowest candidates by B3LYP-D4 in C-PCM water, in PySCF, 5 runs (3 to 12 atoms): 16 to 411 s each on 4 vCPUs (AMD EPYC).", "vibrations by B3LYP-D4 in C-PCM water, in PySCF, 5 runs (3 to 12 atoms): 7 to 235 s each on 4 vCPUs (AMD EPYC, Intel Xeon)."]}